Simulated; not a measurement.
{"formula": "NaCu2AsSe4", "space_group": "I-42m", "property": "refractive index and optical absorption", "method": {"name": "r²SCAN by independent particles, moved to HSE06's gap, without excitons, local fields, phonons or spin–orbit coupling", "program": "dft", "known_error": "In our tests on 54 crystals with direct gaps over 1.2 eV, it missed the refractive index measured below the gap by 3% on average, while Abbe numbers were about a quarter too high, and absorption near the edge was often only half the measured."}, "notes": ["The onsets share the error of HSE06's gap. In our tests on 80 compounds of Cu or Ag, HSE06 missed the measured gap by 0.35 eV on average, and was usually too narrow.", "The remaining notes are on the crystal's structure and ground state.", "r²SCAN puts Cu's and Ag's filled d levels too high, so such a compound's gap is typically 0.6 to 1.1 eV too narrow, and can close."], "caution": "Some of these results are doubtful; see the notes after them.", "structure": {"cell": {"a": 6.095, "c": 10.146}, "sites": [["Na", "2a", 0, 0, 0], ["Cu", "4d", 0, 0.5, 0.25], ["As", "2b", 0, 0, 0.5], ["Se", "8i", 0.2193, 0.2193, 0.3573]], "relaxed_in": "r²SCAN", "starting_structure": "a calculated one from the Alexandria database"}, "values": {"refractive_index_at_long_wavelengths": 3.12, "electronic_permittivity": 9.72, "refractive_index_at_589_nm": 2.72, "refractive_index_at_589_nm_by_polarisation": {"across c": 2.96, "along c": 2.37}, "birefringence_at_long_wavelengths": 0.066, "birefringence_at_589_nm": 0.593, "abbe_number": null, "onset_of_direct_absorption_at_1_per_μm_eV": 1.29, "onset_above_band_gap_eV": 0.07, "onset_of_direct_absorption_at_10_per_μm_eV": 1.61, "direct_absorption_at_589_nm_per_μm": 52, "efficiency_of_an_ideal_solar_cell_0.5_μm_thick_by_direct_absorption_percent": 30.7}, "ground_state": {"method": "r²SCAN", "program": "dft", "energy_above_hull_meV_per_atom": 47, "magnetic_order": "none"}, "notes_on_the_results": {"notes": ["Every transition is moved up by 0.76 eV, which makes the least direct gap 1.25 eV, as in HSE06. The band gap in HSE06 is 1.22 eV, and without phonons nothing is absorbed between the two.", "The transition across r²SCAN's least direct gap, at Γ, is allowed: its Kane energy 2|p|²/m is 1.68 eV, as a mean over polarisations (0.00 across c and 5.0 along c). Another strong transition lies only 0.13 eV higher, and isn't counted.", "Some polarisation reaches 1 per μm at 1.25 eV, and at 1.38 eV all of them do, a spread of 0.13 eV. By axis, it is first reached at 1.38 eV across c and 1.25 eV along c.", "Up to 8 eV, the mean ε₂, smoothed by 0.1 eV, has 5 peaks, of which the lowest in energy and the most prominent are 14 at 2.0 eV, 10 at 3.7 eV, 6.5 at 5.3 eV and 7.8 at 6.9 eV.", "Light of 589 nm lies above the direct gap, so the index there is the real part of a complex one, which we haven't tested and which can change fast with the wavelength. The mean index doesn't rise from 656 nm to 486, where it is 4.17 and 2.25, so it has no Abbe number.", "Sunlight (AM1.5G) offers 39.0 mA/cm² above the band gap of 1.22 eV, of which a film 500 nm thick on a mirror, with no reflection at its front, absorbs 36.1. With only the radiative loss of a perfect absorber with that gap, a film's efficiency would be 30.7%. That is as uncertain as the absorption near the edge.", "The shift exceeds the gap that it corrects, so the strength of the absorption near the edge is uncertain. Local fields, which are strong in a molecule or a molecular ion, would lower the index most along its bonds, and can halve the birefringence."]}, "run_times": {"this_property": ["HSE06 single point with band energies (8 atoms, 75 k-points, bands at 6 k-points): 20 s on 16 vCPUs (AMD EPYC).", "r²SCAN single point with independent-particle optics (8 atoms, 200 k-points, 100-point k-mesh for the optics, 99 bands, k·p interpolation between the k-points): 70 s on 4 vCPUs (Intel Xeon).", "r²SCAN single point with independent-particle optics (8 atoms, 200 k-points, 1 k-point for the optics, 11 empty bands): 37 s on 4 vCPUs (Intel Xeon).", "Together these used 12 vCPU-minutes."]}}